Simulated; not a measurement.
{"title": "On amorphous HfF₄, one Hf atom takes 3 I in exchange for the surface's halide", "sort": "ligand exchange", "process": "A model of a step in thermal atomic layer etching. Materials and reagents are varied systematically, so this pair needn't be a known or workable etch.", "surface": "amorphous HfF₄. The reacting atom is one of the top Hf atoms, chosen for its low coordination. It starts with 6 F as neighbours, of which 2 F are terminal.", "notation": "Each energy is that of its equation's right side less the left, so it's negative where energy is released. What isn't in square brackets is a gas.", "series": [{"series": "On fluorides and fluorinated surfaces, a metal atom takes 3 I in exchange for the surface's halide", "what_changes": "the surface", "here": "amorphous HfF₄"}, {"series": "On surfaces of HfF₄, a metal atom takes 3 I in exchange for the surface's halide", "what_changes": "the face or the site", "here": "amorphous HfF₄"}, {"series": "On amorphous HfF₄, one Hf atom takes 3 of an anionic ligand in exchange for the surface's halide", "what_changes": "the ligand", "here": "I"}, {"series": "On amorphous HfF₄, one Hf atom takes one I after another", "what_changes": "their number", "here": 3}], "method": {"slab": "The slab is the lowest of 16 melts that were quenched within about 25 ps by the learned potential PET-MAD with D3(BJ). Both its sides were relaxed in r²SCAN+rVV10 before its lowest atoms were held. For this record DFT relaxed all but the 41 held atoms of the slab's 105 (Hf₂₁F₈₄), in a periodic cell of 11.80 by 11.80 Å at 90° (1.39 nm²) that is 30 Å high.", "dft": "Plane-wave PAW DFT in our DFT code, with a cutoff of 570 eV (around which the plane waves fade out), the Γ point alone, Gaussian smearing of 0.02 eV and a dipole correction. Each gas is one molecule in a box, at the same cutoff. Structures were converged on r²SCAN+rVV10's own forces, to 0.03 eV/Å unless a doubt says otherwise, by our optimiser, in which a learned potential only chooses the next point. Each energy is then a single point with a search for lower electronic states, magnetic ones included. The values in HSE06-D3(BJ), rev-vdW-DF2, RPBE and ωB97M-V are such single points on r²SCAN+rVV10's structures, and not those methods' own minima or saddles. RPBE has no dispersion term, so can put a state that dispersion binds, as it does a large adsorbed molecule, far too high.", "search": "Each changed surface was searched with the potential PET-MAD-S 1.6, learned from r²SCAN without spin, with D3(BJ) added, in 432 to 480 relaxations from random starts, short hot dynamics, ligands placed anew and hops of anions. Only forms in which every ligand is whole and bonded to the reacting atom, and no other metal atom has moved by over 1.6 Å, were counted. Those counts include a deeper search, from new starts and with more moves of anions, for the surface with 2 I on its Hf atom and 2 F fewer, the surface with 3 I on its Hf atom and 3 F fewer and the surface without its Hf atom and 4 F. Molecules' shapes and spins were searched with the learned potential OrbMol-v2. DFT relaxed the lowest one or few of each, and its own lowest is given. A lower form may exist."}, "known_errors": ["This sort missed our check against the temperatures at which chlorosilanes and TiCl₄ begin to etch fluoride powders, which tests only an order. Over 17 cases, the energy of an atom's whole removal from one flat face in r²SCAN+rVV10 put 28 of 38 like pairs (74%) in the measured order, where the mark was 75% and chance gives 50%. Those cases rest on seven slabs, and no other ligand or sort of surface was tested.", "A search with twice the effort and another seed led DFT to a form of one of the changed surfaces over 0.1 eV lower in 11 of 46 repeated cases (by up to 1.33 eV). Those repeats were made without any deeper search. On halides, slabs with 1.5 to 2.1 times the atoms changed 12 cases' energies by 0.076 eV on average (2.1% of their mean size), and by at most 0.22. VASP, on the same structures and where it found the same total moments, changed 26 cases' energies by 0.035 eV on average (1.3% of their mean size), and by at most 0.18. A finer k-mesh changed 24 cases' energies by 0.007 eV on average (0.2% of their mean size), and by at most 0.08.", "With two or more ligands on the atom, one search alone can miss a far lower form. ", "Molecules and crystals passed our check of the changes between like cases, against measured or tabulated enthalpies, which include the vibrations that these energies lack. r²SCAN+rVV10's mean errors, with their shares of the enthalpies' mean size, were 0.17 eV (5%) for 19 sublimations of halides, 0.10 eV (9%) for 13 gaseous dimers and adducts, 0.31 eV (33%) for 9 gas reactions that each exchange two to four F for Cl (half of it from InF₃ alone) and 0.33 eV (35%) for 4 reactions that form gaseous acetylacetonates. In the first two groups its values mostly lie above the enthalpies. On r²SCAN+rVV10's structures the four shares were 4, 8, 50 and 52% in HSE06-D3(BJ); 11, 10, 39 and 46% in rev-vdW-DF2; 43, 42, 41 and 53% in RPBE; 4, 5, 35 and 24% in ωB97M-V.", "Energies are electronic ones, extrapolated to no smearing, with no zero-point, thermal or entropy terms and no spin–orbit coupling. They hold for this slab and coverage, and the slab's size wasn't varied for this case.", "These are differences between minima. No barrier was calculated, nor any decomposition of the ligands, and each gas is the one written molecule, though some would condense or form larger ones."], "doubts": ["An amorphous surface has many unlike sites, and this is one site of one small model."], "values": [{"quantity": "energy to take up the last ligand from its acid", "definition": "[the surface with 2 I on its Hf atom and 2 F fewer] + HI → [the surface with 3 I on its Hf atom and 3 F fewer] + HF", "eV": {"r²SCAN+rVV10": 0.64, "HSE06-D3(BJ)": 0.42, "rev-vdW-DF2": 0.63, "RPBE": 0.95, "ωB97M-V": 0.6}, "agreement": "The 4 methods with dispersion agree on the sign, and span 0.22 eV, or 34% of r²SCAN+rVV10's value. RPBE, without dispersion, has the same sign as r²SCAN+rVV10."}, {"quantity": "energy for the atom to leave with its ligands", "definition": "[the surface with 3 I on its Hf atom and 3 F fewer] → [the surface without its Hf atom and 4 F] + HfFI₃", "eV": {"r²SCAN+rVV10": 2.58, "HSE06-D3(BJ)": 2.56, "rev-vdW-DF2": 1.82, "ωB97M-V": 2.74}}, {"quantity": "energy for the atom to leave as its plain halide", "definition": "[the starting surface] → [the surface without its Hf atom and 4 F] + HfF₄", "eV": {"r²SCAN+rVV10": 3.0, "HSE06-D3(BJ)": 2.72, "rev-vdW-DF2": 2.23, "ωB97M-V": 3.05}}, {"quantity": "energy of the whole removal from this site", "definition": "[the starting surface] + 3 HI → [the surface without its Hf atom and 4 F] + HfFI₃ + 3 HF", "eV": {"r²SCAN+rVV10": 3.97, "HSE06-D3(BJ)": 3.37, "rev-vdW-DF2": 3.31, "RPBE": 1.81, "ωB97M-V": 4.07}, "agreement": "The 4 methods with dispersion agree on the sign, and span 0.76 eV, or 19% of r²SCAN+rVV10's value. RPBE, without dispersion, has the same sign as r²SCAN+rVV10."}, {"quantity": "energy to take up the last ligand from another reagent", "definition": "[the surface with 2 I on its Hf atom and 2 F fewer] + SiI₄ → [the surface with 3 I on its Hf atom and 3 F fewer] + SiFI₃", "eV": {"r²SCAN+rVV10": 0.06, "HSE06-D3(BJ)": 0.04, "rev-vdW-DF2": 0.13, "RPBE": 0.46, "ωB97M-V": 0.02}, "agreement": "The 4 methods with dispersion agree on the sign, and span 0.11 eV. RPBE, without dispersion, has the same sign as r²SCAN+rVV10."}, {"quantity": "energy of the whole removal from this site by that reagent", "definition": "[the starting surface] + 3 SiI₄ → [the surface without its Hf atom and 4 F] + HfFI₃ + 3 SiFI₃", "eV": {"r²SCAN+rVV10": 2.26, "HSE06-D3(BJ)": 2.25, "rev-vdW-DF2": 1.81, "ωB97M-V": 2.34}}], "notes": ["In the search for the surface with 3 I on its Hf atom and 3 F fewer, the learned potential met a form 0.34 eV below its own lowest, in which a ligand was no longer bonded to the reacting atom, and which DFT didn't calculate. That form was passed over, so the state may be metastable."], "states": {"about": "All of these are r²SCAN+rVV10's, unless a key names another method. An atom's number is its place in the cell, and a bonded neighbour is any atom within about 1.3 times the sum of the covalent radii. A slab's gap and edges are those of the whole thin slab at its k-points, surface states and underside included, so they aren't the material's own. Where a molecule has no bound empty level, its LUMO is a state of its box. The dipole is the whole cell's, and is positive where its positive end is on top. Numbers differ from state to state. Positions are those of the reacting atom, its ligands and their bonded neighbours, or of the atoms around a vacancy, with the vacuum along +z.", "each": [{"state": "the starting surface", "formula": "Hf₂₁F₈₄", "bonded_neighbours_Å": {"Hf101": "F58 1.88, F29 1.88, F81 2.06, F43 2.08, F40 2.08, F64 2.14"}, "bonds_that_tie_it_to_the_surface_Å": {"Hf101": [2.06, 2.08, 2.08, 2.14]}, "bader_charges_e": {"Hf101": 2.89}, "gap_eV": {"r²SCAN+rVV10": 6.51, "HSE06-D3(BJ)": 8.09}, "band_edges_from_the_vacuum_eV": {"r²SCAN+rVV10": {"highest_filled": -10.42, "lowest_empty": -3.9}, "HSE06-D3(BJ)": {"highest_filled": -11.54, "lowest_empty": -3.45}}, "dipole_e_Å": 0.31, "positions_Å": "F29 11.54 6.23 16.30; F40 10.16 8.56 15.70; F43 10.86 7.35 13.63; F58 8.60 5.91 16.45; F64 8.46 6.97 13.86; F81 10.44 4.86 14.20; Hf101 9.96 6.53 15.32"}, {"state": "the surface with 2 I on its Hf atom and 2 F fewer", "formula": "Hf₂₁I₂F₈₂", "other_starts_relaxed_by_dft_lie_higher_by_eV": [0.21, 0.24], "bonded_neighbours_Å": {"Hf99": "F79 2.06, F42 2.07, F39 2.08, F62 2.14, I104 2.68, I105 2.70"}, "bonds_that_tie_it_to_the_surface_Å": {"Hf99": [2.06, 2.07, 2.08, 2.14]}, "ligands'_bonds_to_metal_atoms_Å": ["I: I104–Hf99 2.68", "I: I105–Hf99 2.70"], "rise_from_its_starting_place_Å": 0.04, "bader_charges_e": {"Hf99": 2.54, "I104": -0.47, "sum over the ligands": -0.96}, "gap_eV": {"r²SCAN+rVV10": 3.36, "HSE06-D3(BJ)": 4.21}, "dipole_e_Å": 0.41}, {"state": "the surface with 3 I on its Hf atom and 3 F fewer", "formula": "Hf₂₁I₃F₈₁", "other_starts_relaxed_by_dft_lie_higher_by_eV": [0.5, 0.55, 0.64], "bonded_neighbours_Å": {"Hf98": "F78 2.05, F61 2.11, F42 2.18, I104 2.67, I105 2.71, I103 2.88"}, "bonds_that_tie_it_to_the_surface_Å": {"Hf98": [2.05, 2.11, 2.18]}, "ligands'_bonds_to_metal_atoms_Å": ["I: I103–Hf87 2.99, I103–Hf98 2.88", "I: I104–Hf98 2.67", "I: I105–Hf98 2.71"], "rise_from_its_starting_place_Å": 0.11, "bader_charges_e": {"Hf98": 2.42, "I103": -0.52, "I104": -0.45, "sum over the ligands": -1.46}, "gap_eV": {"r²SCAN+rVV10": 3.46, "HSE06-D3(BJ)": 4.21}, "band_edges_from_the_vacuum_eV": {"r²SCAN+rVV10": {"highest_filled": -7.31, "lowest_empty": -3.84}, "HSE06-D3(BJ)": {"highest_filled": -7.71, "lowest_empty": -3.5}}, "dipole_e_Å": 0.45, "positions_Å": "F42 10.91 7.80 14.10; F61 8.55 6.91 13.83; F78 10.37 4.91 14.16; Hf87 11.49 10.01 14.84; Hf98 9.85 6.44 15.43; I103 9.37 8.99 16.68; I104 8.06 5.15 16.93; I105 12.13 6.03 16.82"}, {"state": "HI", "formula": "HI", "bonded_neighbours_Å": {"H1": "I2 1.61"}, "bader_charges_e": {"H1": -0.06, "I2": 0.06}}, {"state": "HF", "formula": "HF", "bonded_neighbours_Å": {"H1": "F2 0.92"}, "bader_charges_e": {"H1": 0.72, "F2": -0.72}}, {"state": "the surface without its Hf atom and 4 F", "formula": "Hf₂₀F₈₀", "other_starts_relaxed_by_dft_lie_higher_by_eV": [0.06, 0.06, 0.12, 0.28], "bonded_neighbours_Å": {"F39": "Hf86 2.06, Hf93 2.19", "F60": "Hf91 1.89", "Hf86": "F40 1.87, F39 2.06, F75 2.07, F38 2.09, F29 2.10, F41 2.11, F4 2.19", "Hf85": "F17 2.03, F23 2.03, F69 2.04, F49 2.05, F10 2.07, F77 2.08, F63 2.14", "Hf91": "F60 1.89, F30 1.95, F72 2.06, F28 2.10, F66 2.12, F59 2.15, F26 2.18", "F54": "Hf88 1.89", "F77": "Hf85 2.08, Hf99 2.17", "Hf88": "F34 1.89, F54 1.89, F79 2.11, F19 2.13, F64 2.19, F72 2.19, F8 2.30"}, "gap_eV": {"r²SCAN+rVV10": 6.17, "HSE06-D3(BJ)": 7.77}, "dipole_e_Å": 0.2, "positions_Å": "F39 10.83 -3.71 14.05; F54 17.35 -6.09 15.37; F60 8.37 -4.95 13.74; F77 12.93 -8.37 13.70; Hf85 11.38 -7.84 12.42; Hf86 11.46 -1.85 14.67; Hf88 15.67 -5.58 14.66; Hf91 7.07 -4.49 12.45"}, {"state": "HfFI₃", "formula": "HfI₃F", "bonded_neighbours_Å": {"Hf1": "F2 1.86, I4 2.67, I3 2.67, I5 2.67"}, "bader_charges_e": {"Hf1": 2.22, "F2": -0.67, "I3": -0.52, "I4": -0.52, "I5": -0.52}, "homo_lumo_gap_eV": {"r²SCAN+rVV10": 4.15, "HSE06-D3(BJ)": 4.79}, "positions_Å": "Hf1 8.84 8.14 8.92; F2 9.76 9.72 9.28; I3 9.36 7.44 6.39; I4 9.71 6.26 10.61; I5 6.23 8.58 9.26"}, {"state": "HfF₄", "formula": "HfF₄", "bonded_neighbours_Å": {"Hf1": "F5 1.89, F2 1.89, F4 1.89, F3 1.89"}, "bader_charges_e": {"Hf1": 2.78, "F5": -0.69}}, {"state": "SiI₄", "formula": "SiI₄", "bonded_neighbours_Å": {"Si1": "I5 2.44, I3 2.44, I2 2.44, I4 2.44"}, "bader_charges_e": {"Si1": 2.04, "I5": -0.51}}, {"state": "SiFI₃", "formula": "SiI₃F", "bonded_neighbours_Å": {"Si1": "F2 1.58, I5 2.42, I3 2.42, I4 2.42"}, "bader_charges_e": {"Si1": 2.5, "F2": -0.87, "I5": -0.54}}]}, "run_times": ["r²SCAN+rVV10 relaxation in our DFT code, with the learned potential PET-MAD choosing the steps, 18 runs (100 to 105 atoms): 50 to 183 s each on 16 vCPUs (AMD EPYC, Intel Xeon).", "r²SCAN+rVV10 single point in our DFT code, with a search for lower electronic states, 18 runs (100 to 105 atoms): 89 to 973 s each on 16 vCPUs (AMD EPYC, Intel Xeon).", "search for low forms with the learned potential PET-MAD and D3(BJ), 9 runs (100 to 105 atoms): 902 to 3,853 s each on 16 vCPUs (AMD EPYC, Intel Xeon).", "search for low forms with the learned potential PET-MAD and D3(BJ) (105 atoms): 1,984 s on 32 vCPUs (AMD EPYC).", "rev-vdW-DF2 single point in our DFT code, with a search for lower electronic states, 5 runs (100 to 105 atoms): 50 to 177 s each on 16 vCPUs (AMD EPYC, AMD EPYC 9755, Intel Xeon).", "RPBE single point in our DFT code, with a search for lower electronic states, 5 runs (100 to 105 atoms): 32 to 88 s each on 16 vCPUs (AMD EPYC, Intel Xeon).", "HSE06-D3(BJ) single point in our DFT code, with a search for lower electronic states (105 atoms): 20 s on one H200.", "ωB97M-V single point in our DFT code, with a search for lower electronic states (105 atoms): 47 s on one H200.", "HSE06-D3(BJ) single point in our DFT code, with a search for lower electronic states, 3 runs (100 to 105 atoms): 699 to 995 s each on 16 vCPUs (Intel Xeon).", "ωB97M-V single point in our DFT code, with a search for lower electronic states, 3 runs (100 to 105 atoms): 2,746 to 3,282 s each on 16 vCPUs (Intel Xeon).", "HSE06-D3(BJ) single point in our DFT code, with a search for lower electronic states (105 atoms): 29 s on one H100.", "ωB97M-V single point in our DFT code, with a search for lower electronic states (105 atoms): 47 s on one H100.", "search for a molecule's low forms with the learned potential OrbMol-v2, 6 runs (2 to 5 atoms): 9 to 16 s each on 8 vCPUs (AMD EPYC, Intel Xeon).", "r²SCAN+rVV10 relaxation of a molecule in our DFT code, with the learned potential OrbMol-v2 choosing the steps, 6 runs (2 to 5 atoms): 12 to 31 s each on 16 vCPUs (AMD EPYC).", "r²SCAN+rVV10 single point of a molecule in our DFT code, with a search for lower electronic states, 6 runs (2 to 5 atoms): 32 to 91 s each on 8 vCPUs (AMD EPYC).", "rev-vdW-DF2 single point of a molecule in our DFT code, with a search for lower electronic states, 6 runs (2 to 5 atoms): 18 to 58 s each on 8 vCPUs (AMD EPYC).", "RPBE single point of a molecule in our DFT code, with a search for lower electronic states, 6 runs (2 to 5 atoms): 9 to 35 s each on 8 vCPUs (AMD EPYC).", "HSE06-D3(BJ) single point of a molecule in our DFT code, with a search for lower electronic states, 2 runs (2 atoms): 19 to 23 s each on 8 vCPUs (AMD EPYC).", "ωB97M-V single point of a molecule in our DFT code, with a search for lower electronic states, 2 runs (2 atoms): 66 to 90 s each on 8 vCPUs (AMD EPYC).", "HSE06-D3(BJ) single point of a molecule in our DFT code, with a search for lower electronic states, 4 runs (5 atoms): 11 to 17 s each on one H200.", "ωB97M-V single point of a molecule in our DFT code, with a search for lower electronic states, 3 runs (5 atoms): 17 to 20 s each on one H200.", "ωB97M-V single point of a molecule in our DFT code, with a search for lower electronic states (5 atoms): 17 s on one H100."]}